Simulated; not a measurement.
{"formula": "Cu2AuGa", "space_group": "Pmmn", "property": "surface energy and work function", "of": {"face": "(0 1 0)", "termination": "half a plane of AuGa, with 2 Cu at 1.35 Å beneath it as cut"}, "method": {"name": "r²SCAN on a slab", "program": "dft", "known_error": "In our r²SCAN tests, work functions were 0.2 eV too low on average and up to 0.7 (37 faces of 16 crystals), and five elements' mean surface energies within 21% of measurement; compounds' are untested."}, "notes": ["The surface stress is rough: in our test on one face of a metal, it went from 0.8 to 1.9 N/m with the mesh and the thickness.", "The cut leaves half of one plane on each side, and a face that ends in a whole plane can have very different values.", "The cut breaks 19.6 Cu–Au (2.72 to 2.73 Å), 19.6 Cu–Ga (2.58 to 2.93 Å), 9.8 Au–Ga (2.71 Å) and 9.8 Cu–Cu (2.65 to 2.76 Å) bonds per nm², for the two new faces together.", "The slab is bare and stoichiometric. A learned potential (PET-OMat) chose its cut and starting positions, from which r²SCAN relaxed it. A reconstruction may have been missed, and no other thickness was tried.", "The values leave out spin–orbit coupling."], "values": {"surface_energy_J_per_m2": 1.09, "work_function_eV": 4.71, "tensile_surface_stress_averaged_over_directions_N_per_m": 1.1, "outer_atoms_move_out_from_slab_middle_A": {"Au": -0.12, "Ga": -0.14}}, "structure": {"origin_choice": 2, "cell": {"a": 4.28, "b": 5.405, "c": 4.773}, "sites": [["Cu", "4e", 0.25, 0.005, 0.1507], ["Au", "2a", 0.25, 0.25, 0.6498], ["Ga", "2b", 0.25, 0.75, 0.6928]], "relaxed_in": "r²SCAN", "starting_structure": "a calculated one from the Open Quantum Materials Database", "slab": {"atoms": 48, "thickness_A": 16.2, "surface_cell": {"a": 4.28, "b": 9.55, "gamma": 90.0}}}, "ground_state": {"method": "r²SCAN", "program": "dft", "energy_above_hull_meV_per_atom": 6, "magnetic_order": "none"}, "notes_on_the_results": {"notes": ["Another cut of this face gives 1.15 J/m², as the mean of its two sides.", "Another cut of this face gives 1.11 J/m²."]}, "run_times": {"this_property": ["The learned potential PET-OMat, first guess at the structure, which DFT may not use (8 atoms): 9 s on 4 vCPUs (AMD EPYC).", "The learned potential PET-OMat, screening and relaxations of candidate slabs, 3 runs (at most 112 atoms): from 22 s (1 face) to 1.8 min (12 faces) on 16 vCPUs (AMD EPYC), summing to 3.2 min.", "r²SCAN relaxation in a fixed cell, 5 runs (cell with vacuum): from 20 s (24 atoms, 63 k-points, 4 steps) to 2.6 min (48 atoms, 36 k-points, 5 steps) on 16 vCPUs (Intel Xeon), summing to 6.3 min.", "r²SCAN single point, 9 runs: from 13 s (8 atoms, 1,820 k-points) to 3.3 min (48 atoms, 78 k-points, cell with vacuum) on 16 vCPUs, summing to 8.0 min.", "Together these used 4.7 vCPU-hours.", "These runs were for 5 cuts of its faces together."]}}